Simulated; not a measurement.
{"formula": "SiO2", "space_group": "C222_1", "property": "thermal expansion", "method": {"name": "the quasi-harmonic approximation to first order (Grüneisen's relation), by finite displacements in r²SCAN", "program": "The DFT code for the forces and stresses, with our own scripts for the phonons and their sums", "known_error": "In our test of r²SCAN on 31 insulators without moments, mostly simple and all bonded in three dimensions, the mean coefficient near 300 K was typically 9% from the measured one, and nine in ten were within 20%, while the seven whose axes were compared, all uniaxial, were typically 1 × 10⁻⁶/K off along an axis and 4 at worst, which a crystal that expands more may exceed."}, "notes": ["The phonons are frozen waves at 24 special wavevectors, in supercells of up to 96 atoms, with the crystal pulled and pushed by up to 0.8%.", "The modes and the stiffness are kept as at 0 K, so above 300 K a real crystal's coefficient usually rises further than these do.", "The listed modes are at the volume of 0 K, and their Grüneisen parameters are for pressure from all sides. A single mode's is less sure than a group's, above all at a low frequency.", "Left out are defects, melting and other changes of phase, and any anharmonicity beyond the modes' shift with strain.", "A mean coefficient is over the directions, and at one temperature unless a range is named. The bulk moduli are Reuss's bound. Those at 0 and 300 K are the static lattice's at those temperatures' volumes, so they have only the softening that comes from swelling. The modes are grouped by frequency, and their Grüneisen parameters are weighted by heat capacity. Those, the thermal pressures and any compliances are at the volume of 0 K with zero-point motion, and the mean coefficient is the thermal pressure over three times the modulus there.", "Wavevectors q are in the reciprocal axes of the conventional cell.", "The remaining notes are on the crystal's structure and ground state.", "The gap in r²SCAN is typically 20 to 30% too narrow, by our tests."], "caution": "Some of these results are doubtful; see the notes after them.", "structure": {"cell": {"a": 4.932, "b": 8.827, "c": 8.202}, "sites": [["Si", "8c", 0.0914, 0.1639, 0.0628], ["O", "4a", 0.1912, 0, 0], ["O", "4b", 0, 0.1544, 0.25], ["O", "8c", 0.1593, 0.2187, 0.549]], "relaxed_in": "r²SCAN", "starting_structure": "a calculated one from the Materials Project"}, "values": {"mean_linear_expansion_at_300_K_1e-6_per_K": -1.5, "expansion_by_axis_at_300_K_1e-6_per_K": {"a": 9.8, "b": -2.2, "c": -12.2}, "thermal_pressure_by_axis_at_300_K_MPa_per_K": {"a": 1.0, "b": -0.55, "c": -1.2}, "compliances_at_0_K_per_TPa": {"S11": 18.0, "S22": 13.6, "S33": 17.9, "S12": -0.67, "S13": 7.14, "S23": -4.86}, "mean_linear_expansion_by_temperature_1e-6_per_K": {"100 K": null, "200 K": -3.6, "300 K": -1.5, "400 K": -0.3, "500 K": 0.5, "700 K": 1.3, "1000 K": 1.8, "1300 K": 2.0}, "mean_linear_expansion_from_300_to_1000_K_1e-6_per_K": 0.9, "fully_quasi_harmonic_expansion_at_300_K_1e-6_per_K": null, "mean_gruneisen_parameter_at_300_K": -0.05, "mean_frequency_by_third_of_the_modes_cm-1": {"lowest": 186, "middle": 469, "highest": 1034}, "gruneisen_parameter_by_third_of_the_modes": {"lowest": -0.4, "middle": 0.4, "highest": 0.2}, "part_of_mean_expansion_by_third_of_the_modes_1e-6_per_K": {"lowest": -6.3, "middle": 4.1, "highest": 0.7}, "thermal_pressure_at_300_K_MPa_per_K": -0.09, "zero_point_swelling_percent_of_volume": 1.1, "volume_at_300_K_Å3_per_atom": 14.98, "density_at_300_K_g_per_cm3": 2.22, "static_bulk_modulus_GPa": 19, "bulk_modulus_at_0_K_GPa": 19, "bulk_modulus_at_300_K_GPa": 19, "heat_capacity_at_constant_pressure_at_300_K_J_per_K_mol_atoms": 14.8, "specific_heat_at_300_K_J_per_g_K": 0.741, "calculated_wavevectors": [{"at": "q = (1/8, 1/8, 0)", "percent_of_zone": 3.1, "modes_as_cm-1_and_gruneisen_parameter": [[18, -5.3], [30, -1.3], [46, 0.4], [72, -0.2], [79, 0.6], [116, 1.5], [133, 2.0], [221, 1.25], [234, 1.39], [252, -0.55], [275, -0.13], [329, 0.35], [344, 0.01], [371, 1.46], [375, 0.21], [421, 0.41], [424, 0.4], [439, 0.12], [452, 0.4], [462, 0.32], [492, 0.16], [543, 0.56], [682, 0.18], [761, 0.21], [774, 0.39], [782, 0.34], [786, 0.37], [807, 0.51], [1083, 0.0], [1084, 0.0], [1088, 0.03], [1107, 0.06], [1173, 0.12], [1186, -0.13], [1218, -0.06], [1269, 0.24]]}, {"at": "q = (1/8, 1/8, 1/4)", "percent_of_zone": 6.2, "modes_as_cm-1_and_gruneisen_parameter": [[50, -1.4], [56, -0.2], [67, -0.5], [75, 0.6], [82, 0.6], [130, 0.8], [153, 1.0], [205, 0.23], [218, 0.93], [232, 0.7], [288, 0.55], [323, 0.28], [341, 0.47], [370, 0.16], [384, 1.06], [415, 0.51], [427, 0.22], [440, 0.13], [449, 0.25], [454, 0.37], [511, 0.29], [536, 0.38], [694, 0.22], [748, 0.25], [779, 0.36], [781, 0.34], [790, 0.44], [804, 0.5], [1083, 0.0], [1084, 0.0], [1088, 0.03], [1097, 0.06], [1161, -0.08], [1180, -0.13], [1248, 0.13], [1270, 0.22]]}, {"at": "q = (1/8, 1/8, 1/2)", "percent_of_zone": 3.1, "modes_as_cm-1_and_gruneisen_parameter": [[66, -0.6], [66, -0.6], [75, 0.6], [75, 0.6], [133, -0.4], [133, -0.4], [174, 0.61], [174, 0.61], [211, 0.72], [211, 0.72], [301, 1.01], [301, 1.01], [356, 0.2], [356, 0.2], [402, 0.66], [402, 0.66], [433, 0.17], [433, 0.17], [451, 0.3], [451, 0.3], [526, 0.29], [526, 0.29], [721, 0.25], [721, 0.25], [781, 0.35], [781, 0.35], [797, 0.48], [797, 0.48], [1083, 0.0], [1083, 0.0], [1091, 0.04], [1091, 0.04], [1169, -0.12], [1169, -0.12], [1264, 0.19], [1264, 0.19]]}, {"at": "q = (1/8, 3/8, 0)", "percent_of_zone": 3.1, "modes_as_cm-1_and_gruneisen_parameter": [[34, -1.9], [58, 0.1], [68, -0.8], [82, -0.6], [120, 0.5], [133, 0.7], [164, 1.4], [236, -0.13], [249, -0.32], [258, 0.84], [278, 0.43], [321, 0.43], [349, 0.0], [372, 0.63], [376, 0.8], [413, 0.33], [417, 0.65], [437, 0.23], [441, 0.23], [451, 0.33], [513, 0.09], [544, 0.63], [656, 0.21], [757, 0.39], [766, 0.25], [787, 0.38], [793, 0.36], [818, 0.5], [1084, 0.01], [1085, 0.02], [1092, 0.04], [1108, 0.08], [1181, 0.1], [1188, -0.12], [1223, -0.04], [1256, 0.19]]}, {"at": "q = (1/8, 3/8, 1/4)", "percent_of_zone": 6.2, "modes_as_cm-1_and_gruneisen_parameter": [[41, -0.1], [72, -0.5], [79, -0.8], [100, 0.0], [124, 0.3], [138, 0.3], [179, 0.61], [200, 0.18], [233, 0.21], [251, 0.66], [303, 0.37], [326, 0.49], [340, 0.31], [367, 0.2], [384, 0.89], [412, 0.5], [417, 0.36], [433, 0.24], [440, 0.2], [446, 0.38], [523, 0.17], [541, 0.5], [671, 0.26], [738, 0.31], [776, 0.33], [787, 0.37], [796, 0.42], [814, 0.49], [1084, 0.01], [1085, 0.02], [1093, 0.04], [1103, 0.08], [1172, -0.04], [1183, -0.13], [1242, 0.09], [1257, 0.19]]}, {"at": "q = (1/8, 3/8, 1/2)", "percent_of_zone": 3.1, "modes_as_cm-1_and_gruneisen_parameter": [[75, -1.2], [75, -1.2], [108, 0.0], [108, 0.0], [126, 0.1], [126, 0.1], [188, 0.5], [188, 0.5], [228, 0.38], [228, 0.38], [320, 0.78], [320, 0.78], [349, 0.17], [349, 0.17], [399, 0.56], [399, 0.56], [424, 0.27], [424, 0.27], [442, 0.32], [442, 0.32], [534, 0.31], [534, 0.31], [704, 0.29], [704, 0.29], [785, 0.34], [785, 0.34], [803, 0.47], [803, 0.47], [1085, 0.02], [1085, 0.02], [1096, 0.06], [1096, 0.06], [1175, -0.11], [1175, -0.11], [1255, 0.16], [1255, 0.16]]}, {"at": "q = (1/8, 5/8, 0)", "percent_of_zone": 3.1, "modes_as_cm-1_and_gruneisen_parameter": [[37, -2.0], [76, -1.5], [87, -0.8], [105, -0.5], [137, 0.3], [195, 0.29], [213, 0.46], [223, -0.14], [242, -0.23], [288, 0.13], [307, 0.51], [322, 0.29], [354, 0.24], [368, 0.21], [378, 0.77], [394, 0.43], [404, 0.47], [420, 0.46], [434, 0.3], [440, 0.29], [511, 0.19], [573, 0.56], [623, 0.24], [732, 0.43], [773, 0.27], [793, 0.39], [803, 0.4], [827, 0.48], [1084, 0.02], [1085, 0.02], [1098, 0.07], [1108, 0.1], [1192, -0.12], [1195, 0.1], [1218, -0.05], [1245, 0.16]]}, {"at": "q = (1/8, 5/8, 1/4)", "percent_of_zone": 6.2, "modes_as_cm-1_and_gruneisen_parameter": [[24, -6.0], [71, -1.0], [84, -0.7], [124, 0.1], [144, -0.7], [193, 0.31], [196, 0.28], [223, 0.43], [249, 0.03], [287, 0.08], [304, 0.15], [336, 0.38], [352, 0.37], [360, 0.28], [379, 0.57], [394, 0.42], [406, 0.42], [419, 0.45], [431, 0.29], [436, 0.34], [520, 0.26], [557, 0.46], [648, 0.31], [721, 0.38], [776, 0.31], [793, 0.38], [805, 0.43], [821, 0.48], [1084, 0.02], [1085, 0.02], [1099, 0.07], [1106, 0.1], [1186, -0.03], [1190, -0.11], [1231, 0.06], [1245, 0.15]]}, {"at": "q = (1/8, 5/8, 1/2)", "percent_of_zone": 3.1, "modes_as_cm-1_and_gruneisen_parameter": [[62, -2.3], [62, -2.3], [92, 0.0], [92, 0.0], [173, 0.06], [173, 0.06], [212, 0.46], [212, 0.46], [261, 0.07], [261, 0.07], [333, -0.03], [333, -0.03], [350, 0.64], [350, 0.64], [387, 0.38], [387, 0.38], [414, 0.37], [414, 0.37], [430, 0.38], [430, 0.38], [537, 0.36], [537, 0.36], [688, 0.34], [688, 0.34], [788, 0.35], [788, 0.35], [809, 0.47], [809, 0.47], [1085, 0.02], [1085, 0.02], [1102, 0.09], [1102, 0.09], [1185, -0.1], [1185, -0.1], [1242, 0.13], [1242, 0.13]]}, {"at": "q = (1/8, 7/8, 0)", "percent_of_zone": 3.1, "modes_as_cm-1_and_gruneisen_parameter": [[35, -3.0], [81, -1.6], [103, -0.1], [128, -1.1], [156, -0.4], [186, 0.01], [219, 0.04], [270, 0.2], [274, 0.18], [297, 0.12], [321, 0.23], [336, 0.25], [346, 0.28], [354, 0.23], [375, 0.21], [381, 0.25], [392, 0.68], [405, 0.57], [432, 0.37], [437, 0.37], [503, 0.34], [596, 0.47], [601, 0.29], [711, 0.46], [780, 0.29], [796, 0.39], [810, 0.43], [830, 0.47], [1084, 0.02], [1084, 0.03], [1103, 0.1], [1106, 0.11], [1200, -0.1], [1209, -0.07], [1210, 0.1], [1233, 0.12]]}, {"at": "q = (1/8, 7/8, 1/4)", "percent_of_zone": 6.2, "modes_as_cm-1_and_gruneisen_parameter": [[38, -6.5], [70, -1.6], [86, -0.6], [116, -0.4], [143, 0.3], [211, -0.03], [240, -0.14], [264, 0.19], [280, 0.08], [291, 0.31], [319, 0.07], [332, 0.17], [344, 0.29], [357, 0.17], [368, 0.27], [387, 0.33], [394, 0.53], [410, 0.57], [424, 0.34], [432, 0.41], [513, 0.39], [563, 0.41], [641, 0.36], [706, 0.43], [780, 0.31], [795, 0.39], [811, 0.45], [824, 0.47], [1084, 0.02], [1084, 0.02], [1104, 0.1], [1106, 0.11], [1196, -0.08], [1199, -0.08], [1224, 0.08], [1234, 0.12]]}, {"at": "q = (1/8, 7/8, 1/2)", "percent_of_zone": 3.1, "modes_as_cm-1_and_gruneisen_parameter": [[31, -8.2], [31, -8.2], [87, -0.3], [87, -0.3], [187, 0.26], [187, 0.26], [259, 0.07], [259, 0.07], [296, 0.12], [296, 0.12], [314, -0.02], [314, -0.02], [346, 0.28], [346, 0.28], [381, 0.34], [381, 0.34], [408, 0.36], [408, 0.36], [421, 0.5], [421, 0.5], [535, 0.42], [535, 0.42], [681, 0.37], [681, 0.37], [789, 0.36], [789, 0.36], [814, 0.47], [814, 0.47], [1084, 0.02], [1084, 0.02], [1105, 0.11], [1105, 0.11], [1194, -0.1], [1194, -0.1], [1232, 0.11], [1232, 0.11]]}, {"at": "q = (3/8, 3/8, 0)", "percent_of_zone": 3.1, "modes_as_cm-1_and_gruneisen_parameter": [[29, -5.7], [67, -3.0], [98, 0.7], [125, 0.7], [156, 0.8], [202, -0.52], [219, -0.39], [225, -0.16], [257, -0.1], [273, 0.1], [303, 0.28], [313, 0.18], [334, 0.07], [346, 0.12], [374, 0.65], [393, 0.33], [409, 0.49], [423, 0.44], [437, 0.49], [454, 0.37], [506, 0.31], [592, 0.62], [625, 0.27], [726, 0.47], [777, 0.3], [796, 0.39], [797, 0.43], [812, 0.38], [1082, 0.0], [1083, 0.0], [1098, 0.08], [1109, 0.12], [1192, -0.13], [1201, 0.09], [1208, -0.1], [1247, 0.17]]}, {"at": "q = (3/8, 3/8, 1/4)", "percent_of_zone": 6.2, "modes_as_cm-1_and_gruneisen_parameter": [[27, -7.7], [71, -0.6], [101, 0.5], [121, 1.1], [168, 0.6], [187, -0.7], [210, -0.32], [227, -0.22], [247, 0.11], [289, -0.1], [305, 0.16], [321, 0.03], [335, 0.11], [348, 0.25], [372, 0.5], [391, 0.51], [406, 0.32], [421, 0.38], [436, 0.53], [443, 0.46], [522, 0.36], [571, 0.49], [655, 0.38], [722, 0.45], [776, 0.31], [795, 0.41], [797, 0.4], [806, 0.4], [1082, 0.0], [1083, 0.0], [1099, 0.09], [1107, 0.12], [1188, -0.09], [1194, -0.1], [1224, 0.05], [1245, 0.16]]}, {"at": "q = (3/8, 3/8, 1/2)", "percent_of_zone": 3.1, "modes_as_cm-1_and_gruneisen_parameter": [[61, -0.3], [61, -0.3], [111, 0.7], [111, 0.7], [167, 0.2], [167, 0.2], [219, -0.35], [219, -0.35], [265, -0.03], [265, -0.03], [325, -0.08], [325, -0.08], [344, 0.28], [344, 0.28], [377, 0.46], [377, 0.46], [413, 0.29], [413, 0.29], [435, 0.58], [435, 0.58], [546, 0.42], [546, 0.42], [696, 0.41], [696, 0.41], [785, 0.34], [785, 0.34], [799, 0.43], [799, 0.43], [1083, 0.0], [1083, 0.0], [1103, 0.11], [1103, 0.11], [1188, -0.11], [1188, -0.11], [1238, 0.12], [1238, 0.12]]}, {"at": "q = (3/8, 1/8, 0)", "percent_of_zone": 3.1, "modes_as_cm-1_and_gruneisen_parameter": [[31, -4.4], [61, -4.7], [106, 0.0], [141, 0.3], [150, 0.7], [180, -0.36], [203, 0.5], [230, -0.24], [243, 0.13], [271, -0.36], [287, 0.42], [312, 0.25], [338, -0.13], [347, 0.13], [358, 1.0], [390, 0.0], [418, 0.61], [432, 0.29], [443, 0.61], [461, 0.43], [512, 0.19], [591, 0.66], [628, 0.29], [729, 0.47], [776, 0.28], [793, 0.4], [801, 0.4], [808, 0.38], [1082, 0.0], [1083, 0.0], [1096, 0.08], [1110, 0.11], [1191, -0.12], [1195, 0.08], [1208, -0.11], [1254, 0.18]]}, {"at": "q = (3/8, 1/8, 1/4)", "percent_of_zone": 6.2, "modes_as_cm-1_and_gruneisen_parameter": [[21, -8.9], [77, -1.1], [113, -0.1], [138, 0.1], [160, 0.3], [179, -0.56], [195, 0.56], [214, 0.26], [237, -0.01], [273, 0.23], [293, -0.11], [325, 0.07], [337, 0.01], [346, 0.29], [363, 0.69], [391, 0.11], [412, 0.51], [429, 0.35], [444, 0.56], [450, 0.43], [527, 0.29], [571, 0.5], [656, 0.41], [724, 0.46], [775, 0.29], [794, 0.4], [797, 0.38], [805, 0.4], [1082, 0.0], [1083, 0.0], [1098, 0.08], [1107, 0.11], [1184, -0.07], [1189, -0.12], [1226, 0.05], [1252, 0.17]]}, {"at": "q = (3/8, 1/8, 1/2)", "percent_of_zone": 3.1, "modes_as_cm-1_and_gruneisen_parameter": [[76, -0.5], [76, -0.5], [118, -0.4], [118, -0.4], [166, 0.1], [166, 0.1], [205, 0.36], [205, 0.36], [247, -0.01], [247, -0.01], [318, -0.04], [318, -0.04], [342, 0.31], [342, 0.31], [379, 0.34], [379, 0.34], [415, 0.36], [415, 0.36], [445, 0.52], [445, 0.52], [549, 0.39], [549, 0.39], [697, 0.44], [697, 0.44], [783, 0.34], [783, 0.34], [800, 0.41], [800, 0.41], [1083, 0.0], [1083, 0.0], [1102, 0.1], [1102, 0.1], [1184, -0.11], [1184, -0.11], [1243, 0.12], [1243, 0.12]]}, {"at": "q = (3/8, 5/8, 0)", "percent_of_zone": 3.1, "modes_as_cm-1_and_gruneisen_parameter": [[33, -4.5], [83, -3.2], [121, -0.1], [149, 0.5], [177, 0.32], [198, -0.23], [215, -0.47], [229, -0.22], [261, 0.03], [273, 0.18], [315, 0.0], [321, -0.07], [334, 0.14], [340, 0.4], [378, 0.26], [388, 0.46], [397, 0.41], [420, 0.69], [439, 0.43], [446, 0.38], [512, 0.37], [601, 0.36], [612, 0.51], [706, 0.48], [782, 0.31], [800, 0.42], [807, 0.42], [812, 0.37], [1083, 0.0], [1083, 0.01], [1100, 0.09], [1109, 0.12], [1195, -0.12], [1206, -0.1], [1210, 0.08], [1238, 0.15]]}, {"at": "q = (3/8, 5/8, 1/4)", "percent_of_zone": 6.2, "modes_as_cm-1_and_gruneisen_parameter": [[35, -6.8], [79, -1.4], [114, -0.1], [145, 0.8], [167, 0.7], [201, -0.36], [209, -0.5], [241, -0.35], [256, 0.03], [291, 0.07], [311, -0.01], [323, -0.1], [331, 0.17], [349, 0.26], [375, 0.41], [386, 0.44], [397, 0.31], [417, 0.49], [435, 0.52], [439, 0.49], [524, 0.41], [572, 0.44], [648, 0.43], [704, 0.47], [779, 0.31], [797, 0.36], [804, 0.45], [811, 0.42], [1083, 0.0], [1083, 0.01], [1102, 0.1], [1108, 0.12], [1193, -0.11], [1199, -0.1], [1222, 0.08], [1237, 0.14]]}, {"at": "q = (3/8, 5/8, 1/2)", "percent_of_zone": 3.1, "modes_as_cm-1_and_gruneisen_parameter": [[50, -1.0], [50, -1.0], [132, 0.1], [132, 0.1], [173, 0.39], [173, 0.39], [228, -0.41], [228, -0.41], [283, -0.17], [283, -0.17], [314, 0.03], [314, 0.03], [347, 0.12], [347, 0.12], [376, 0.5], [376, 0.5], [405, 0.27], [405, 0.27], [434, 0.62], [434, 0.62], [546, 0.45], [546, 0.45], [685, 0.44], [685, 0.44], [783, 0.33], [783, 0.33], [808, 0.44], [808, 0.44], [1083, 0.0], [1083, 0.0], [1105, 0.11], [1105, 0.11], [1193, -0.12], [1193, -0.12], [1233, 0.12], [1233, 0.12]]}, {"at": "q = (3/8, 7/8, 0)", "percent_of_zone": 3.1, "modes_as_cm-1_and_gruneisen_parameter": [[31, -5.3], [105, -2.9], [152, -1.2], [175, 0.15], [186, -0.28], [205, 0.1], [217, -0.36], [243, 0.29], [261, 0.32], [277, -0.05], [280, 0.22], [298, 0.25], [340, 0.16], [344, 0.05], [371, 0.29], [379, 0.08], [404, 0.52], [431, 0.59], [438, 0.49], [445, 0.46], [532, 0.34], [572, 0.32], [638, 0.56], [673, 0.51], [789, 0.33], [798, 0.37], [810, 0.46], [821, 0.38], [1082, 0.01], [1083, 0.01], [1102, 0.11], [1108, 0.12], [1199, -0.12], [1203, -0.11], [1217, 0.1], [1231, 0.13]]}, {"at": "q = (3/8, 7/8, 1/4)", "percent_of_zone": 6.2, "modes_as_cm-1_and_gruneisen_parameter": [[49, -5.3], [80, -1.8], [119, -0.1], [180, -0.35], [196, -0.05], [214, -0.35], [221, 0.06], [247, -0.18], [258, -0.02], [272, 0.32], [282, 0.09], [312, 0.44], [329, -0.29], [356, 0.2], [368, 0.29], [382, 0.1], [398, 0.52], [426, 0.42], [436, 0.57], [442, 0.53], [538, 0.4], [563, 0.39], [653, 0.51], [677, 0.5], [783, 0.32], [792, 0.35], [812, 0.46], [821, 0.41], [1082, 0.01], [1083, 0.01], [1103, 0.11], [1108, 0.12], [1196, -0.12], [1200, -0.11], [1223, 0.1], [1232, 0.13]]}, {"at": "q = (3/8, 7/8, 1/2)", "percent_of_zone": 3.1, "modes_as_cm-1_and_gruneisen_parameter": [[33, -3.0], [33, -3.0], [149, -0.5], [149, -0.5], [208, 0.22], [208, 0.22], [233, -0.26], [233, -0.26], [271, 0.16], [271, 0.16], [300, -0.22], [300, -0.22], [345, 0.25], [345, 0.25], [374, 0.21], [374, 0.21], [408, 0.38], [408, 0.38], [438, 0.58], [438, 0.58], [549, 0.44], [549, 0.44], [674, 0.49], [674, 0.49], [781, 0.33], [781, 0.33], [817, 0.44], [817, 0.44], [1083, 0.01], [1083, 0.01], [1106, 0.12], [1106, 0.12], [1196, -0.12], [1196, -0.12], [1230, 0.11], [1230, 0.11]]}]}, "measured": ["Measured on SiO2 (α-quartz, P3121): Grüneisen parameter 0.668 (293 K, from measured expansion, bulk modulus and heat capacity).", "Measured on SiO2 (quartz, P3121): Grüneisen parameter 0.66.", "Measured on SiO2 (quartz, P3121): Grüneisen parameter 0.653 (from expansion, bulk sound velocity and Cp at atmospheric pressure).", "Measured on SiO2 (amorphous, fused silica): bulk modulus 37 GPa (298 K, adiabatic).", "Measured on SiO2 (amorphous, silica glass): bulk modulus 37 GPa.", "Measured: density 2.26 g/cm³ (α-tridymite, natural mineral).", "Measured: density 2.26 g/cm³ (α-tridymite).", "Measured on SiO2 (amorphous, fused quartz): heat capacity 44.7 J/(mol K) (300 K).", "Measured on SiO2 (α): heat capacity 44.43 J/(mol K) (298 K).", "Measured on SiO2 (P3121): heat capacity 14.8 J/(K·mol of atoms) (298.15 K, evaluated compilation).", "Measured on SiO2 (amorphous): linear thermal expansion coefficient 0.5 10⁻⁶/K (300 K).", "Measured on SiO2 (P3121): linear thermal expansion coefficient 13.55 10⁻⁶/K (in the basal plane, 293 K, recommended value from published measurements).", "Measured on SiO2 (low quartz, P3121): linear thermal expansion coefficient 14 10⁻⁶/K (along c, 273 to 833 K).", "Measured on SiO2 (amorphous, fused silica): linear thermal expansion coefficient 0.55 10⁻⁶/K (mean).", "Measured on SiO2 (quartz, P3121): linear thermal expansion coefficient 14 10⁻⁶/K (in the basal plane, typical value).", "Measured on SiO2 (amorphous): linear thermal expansion coefficient 0.55 10⁻⁶/K (bulk).", "Measured on SiO2 (hexagonal): linear thermal expansion coefficient 13.37 10⁻⁶/K (single crystal, in the basal plane, 298 K).", "Measured: volume 15.08 Å³/atom (diffraction)."], "ground_state": {"method": "r²SCAN", "program": "dft", "energy_above_hull_meV_per_atom": 9, "magnetic_order": "none"}, "notes_on_the_results": {"notes": ["As a check, a set that samples the zone more coarsely (7 special wavevectors, in supercells of up to 48 atoms) gives a mean coefficient of −1.3 × 10⁻⁶/K and a mean Grüneisen parameter of −0.04, both at 300 K. Along an axis the two sets' coefficients differ by up to 1.5 × 10⁻⁶/K. Both sets were chosen by the learned potentials PET-OMAD and PET-MAD, which give 9.9 and 3.3 × 10⁻⁶/K for the mean coefficient at 300 K, on structures that the potentials relaxed and DFT didn't.", "At 100 K these wavevectors give a mean coefficient of −6.3 × 10⁻⁶/K, which may be far off and isn't counted as a result, since they stand poorly for the lowest modes.", "The full quasi-harmonic approximation, which lets the crystal soften as it swells, gives −3.8 × 10⁻⁶/K, which differs by over 15%, and so isn't counted as a result. In our test on alkali halides it was 30 to 60% above measurement in PBEsol, and 10 to 25% in r²SCAN, while the first-order value was within 10% in both. Here the full approximation takes each frequency as a straight line in the strain. In our test on seven cubic crystals, a fifth to a third of its rise over the first-order value came from that simplification.", "In the coarser set of wavevectors, the Grüneisen parameters of the groups of modes differ by up to 0.02, and their mean frequencies by up to 1%.", "Modes with a negative Grüneisen parameter, which stiffen as the crystal swells, take 9.2 × 10⁻⁶/K from the mean coefficient, which is more than the rest adds. They lie at 64 cm⁻¹ on average, with 75% of their kinetic energy on O.", "In DFT the crystal has no imaginary mode at the wavevectors that were calculated for these numbers, near the volume that zero-point motion gives it. It is stable throughout the zone in the learned potentials PET-OMAD, PET-MAD and PET-OMat, on structures that the potentials relaxed and DFT didn't.", "Its harmonic spectrum, by frozen waves, leaves it unsettled whether any mode is imaginary. The lowest came out at 15i cm⁻¹ at q = (0, 1, 3/8).", "The remaining notes are on the crystal's structure and ground state.", "The crystal's relaxation moved far from the starting structure.", "The crystal lies 9 meV per atom above another structure of this formula, a measured one (COD 9005017) in space group P3_221."]}, "run_times": {"this_property": ["The learned potential PET-OMAD, relaxation, and quasi-harmonic phonons in supercells (12-atom unit cell): 85 s on 4 vCPUs (Intel Xeon).", "The learned potential PET-MAD, relaxation, and quasi-harmonic phonons in supercells (12-atom unit cell): 1.8 min on 4 vCPUs (Intel Xeon).", "The learned potential PET-OMat, relaxation, and quasi-harmonic phonons in supercells (12-atom unit cell): 81 s on 4 vCPUs (Intel Xeon).", "r²SCAN single point, 32 runs (12 atoms, 120 k-points): 12 to 24 s each on 4 vCPUs (Intel Xeon), summing to 7.3 min.", "r²SCAN single point, 4326 runs: from 7 s (48 atoms, 18 k-points) to 84 s (96 atoms, 12 k-points) on 16 vCPUs, summing to 32 h.", "Together these used 510 vCPU-hours."]}}